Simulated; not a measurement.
{"formula": "CaAl4S7", "space_group": "Pmn2_1", "property": "spin–orbit splittings at the band edges", "method": {"name": "r²SCAN with spin–orbit coupling", "program": "dft", "known_error": "In our tests on 11 semiconductors with no atom heavier than tellurium, r²SCAN's split-off energies were typically 5% under the measured ones (in Carrier and Wei, arXiv:cond-mat/0403409), while its gaps are usually too narrow, and its spin splittings have had only one test against measurement (Sakano et al., arXiv:1205.3005)."}, "notes": ["The bands, and so the gap, were made self-consistent with spin–orbit coupling, with no atom moved.", "Coordinates of k are in the reciprocal axes of the conventional cell.", "The remaining notes are on the crystal's structure and ground state.", "The gap in r²SCAN is typically 20 to 30% too narrow, by our tests."], "caution": "The crystal's structure or ground state is in some doubt; see the notes after the results.", "values": {"r²SCAN_gap_without_the_coupling_eV": 3.85, "r²SCAN_gap_with_the_coupling_eV": 3.85, "valence_top_at": "near k = (0, 0, 0.37)", "conduction_bottom_at": "Γ", "valence_spin_splitting_meV": 0, "conduction_spin_splitting_meV": 0, "conduction_spin_splitting_coefficient_α_eV_Å": "under 0.05"}, "structure": {"cell": {"a": 15.141, "b": 6.278, "c": 5.874}, "sites": [["Ca", "2a", 0, 0.0209, 0], ["Al", "4b", 0.1206, 0.6591, 0.4576], ["Al", "4b", 0.2449, 0.179, 0.4715], ["S", "2a", 0, 0.8483, 0.5534], ["S", "4b", 0.1178, 0.3222, 0.5705], ["S", "4b", 0.1235, 0.6953, 0.0758], ["S", "4b", 0.2535, 0.1712, 0.0809]], "relaxed_in": "r²SCAN", "starting_structure": "a guess, made by putting other elements into a known structure and scaling its cell"}, "ground_state": {"method": "r²SCAN", "program": "dft", "energy_above_hull_meV_per_atom": 67, "magnetic_order": "none"}, "notes_on_the_results": {"notes": ["Without the coupling, neither edge is a threefold level that lies clear of the other bands, so no split-off energy is given.", "Spins at the valence edge: the band's two branches lie within 1 meV of each other. The edge lies 0.134 Å⁻¹ from the zone-boundary point k = (0, 0, 0.5), where time reversal makes them meet, and 58 meV higher than the band there. That is more than the splitting, so the edge has been moved by something else, and no linear coefficient describes it.", "Spins at the conduction edge: the band's two branches lie within 1 meV of each other. Near Γ they have no splitting that is linear in k, or one with a coefficient under 0.05 eV Å.", "The remaining notes are on the crystal's structure and ground state.", "The crystal's relaxation moved far from the starting structure.", "Another structure of this formula, one built by analogy with a form of BaAl₄S₇, in space group Pmn2_1 too but with its atoms arranged differently, lies 15 meV per atom below the crystal."]}, "run_times": {"this_property": ["r²SCAN+SOC single point with band energies (24 atoms, 18 k-points, with a search for the band edges over many further k-points): 2.1 min on 16 vCPUs (AMD EPYC)."]}}